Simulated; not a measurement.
{"formula": "TaBr5", "space_group": "C2/m", "property": "refractive index and optical absorption", "method": {"name": "r²SCAN+rVV10 by independent particles, moved to HSE06's gap, without excitons, local fields, phonons or spin–orbit coupling", "program": "dft", "known_error": "In our tests on three crystals of molecules or rare-gas atoms the refractive index was 6 to 9% too high, partly because their relaxed cells are denser than the measured ones."}, "notes": ["The onsets rest on HSE06's gap, which is too narrow in such crystals, and leave out excitons, which lower a real edge and so take back much of that error, or reverse it. In our two tests, that gap lay 0.3 and 0.4 eV above the measured edge of absorption.", "Coordinates of k are in the reciprocal axes of the conventional cell.", "The remaining notes are on the crystal's structure and ground state.", "In a crystal of molecules, the gap in r²SCAN+rVV10 was typically 35 to 45% narrower than by G₀W₀ in our tests."], "caution": "Some of these results are doubtful; see the notes after them.", "values": {"refractive_index_at_long_wavelengths": 2.24, "electronic_permittivity": 5.03, "refractive_index_at_589_nm": 2.43, "refractive_index_at_589_nm_by_polarisation": {"along b": 2.32, "at 38° from a": 2.47, "at 38° from c": 2.51}, "birefringence_at_long_wavelengths": 0.127, "birefringence_at_589_nm": 0.197, "abbe_number": 7.2, "onset_of_direct_absorption_at_1_per_μm_eV": 3.07, "onset_above_band_gap_eV": 0.16, "onset_of_direct_absorption_at_10_per_μm_eV": 3.18, "direct_absorption_at_589_nm_per_μm": 0, "efficiency_of_an_ideal_solar_cell_0.5_μm_thick_by_direct_absorption_percent": 3.9}, "structure": {"cell": {"a": 19.376, "b": 18.675, "c": 6.13, "beta": 90.54}, "sites": [["Ta", "4g", 0, 0.1107, 0], ["Ta", "8j", 0.1668, 0.3893, 0.4869], ["Br", "4i", 0.0525, 0, 0.2326], ["Br", "4i", 0.2808, 0, 0.7426], ["Br", "4i", 0.3857, 0, 0.2843], ["Br", "8j", 0.056, 0.1934, 0.248], ["Br", "8j", 0.0635, 0.4013, 0.2499], ["Br", "8j", 0.1033, 0.0984, 0.7692], ["Br", "8j", 0.1109, 0.307, 0.7332], ["Br", "8j", 0.2228, 0.3068, 0.2417], ["Br", "8j", 0.2297, 0.0984, 0.2765]], "relaxed_in": "r²SCAN+rVV10", "starting_structure": "a measured one from the Crystallography Open Database"}, "ground_state": {"method": "r²SCAN+rVV10", "program": "dft", "energy_above_hull_meV_per_atom": 0, "magnetic_order": "none"}, "notes_on_the_results": {"notes": ["Every transition is moved up by 0.72 eV, which makes the least direct gap 2.97 eV, as in HSE06. The band gap in HSE06 is 2.91 eV, and without phonons nothing is absorbed between the two.", "The transition across r²SCAN+rVV10's least direct gap, at a point near k = (0, 0, 0.14), is forbidden or nearly so: its Kane energy 2|p|²/m is under 0.01 eV. The first transition at that point whose mean Kane energy is 1 eV or more lies 0.48 eV higher.", "The polarisations' onsets lie close together: their spread, from where one reaches 1 per μm to where all do, is 0.06 eV.", "Up to 10 eV, the mean ε₂, smoothed by 0.1 eV, has peaks of 8.8 at 3.7 eV, 3.2 at 6.2 eV and 3.7 at 7.4 eV.", "Sunlight (AM1.5G) offers 2.4 mA/cm² above the band gap of 2.91 eV, of which a film 500 nm thick on a mirror, with no reflection at its front, absorbs 1.6 by direct transitions. With only the radiative loss of a perfect absorber with that gap, a film's efficiency would be 3.9%.", "Spin–orbit coupling, which is left out, narrows the least direct gap by 0.13 eV, and may move the onsets by as much."]}, "run_times": {"this_property": ["HSE06 single point with band energies (36 atoms, 4 k-points, bands at 6 k-points): 32 s on 32 vCPUs (AMD EPYC).", "r²SCAN+rVV10 single point with independent-particle optics (36 atoms, 20 k-points, 366 bands, k·p interpolation between the k-points): 2.9 min on 16 vCPUs (Intel Xeon).", "r²SCAN+rVV10 single point with independent-particle optics (36 atoms, 20 k-points, 1 k-point for the optics, 98 empty bands): 59 s on 16 vCPUs (Intel Xeon).", "Together these used 78 vCPU-minutes."]}}